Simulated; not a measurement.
{"formula": "Y2Ag3BiS6", "space_group": "C2/m", "property": "refractive index and optical absorption", "method": {"name": "r²SCAN by independent particles, moved to HSE06's gap, without excitons, local fields, phonons or spin–orbit coupling", "program": "dft", "known_error": "In our tests on 54 crystals with direct gaps over 1.2 eV, it missed the refractive index measured below the gap by 3% on average, while Abbe numbers were about a quarter too high, and absorption near the edge was often only half the measured."}, "notes": ["If p, d or f levels of Bi form a band edge, spin–orbit coupling mixes them, which can brighten a weak or forbidden transition, though not one that parity forbids, and can shrink the spread between polarisations.", "The onsets share the error of HSE06's gap. In our tests on 56 compounds of Tl, Pb or Bi, HSE06 without spin–orbit coupling missed the measured gap by 0.5 eV on average, and was usually too wide.", "Coordinates of k are in the reciprocal axes of the conventional cell.", "The remaining notes are on the crystal's structure and ground state.", "r²SCAN puts Cu's and Ag's filled d levels too high, so such a compound's gap is typically 0.6 to 1.1 eV too narrow, and can close.", "With spin–orbit coupling a gap in r²SCAN is usually too narrow, so it needn't be nearer the real one than the gap without."], "caution": "Some of these results are doubtful; see the notes after them.", "structure": {"cell": {"a": 17.015, "b": 4.011, "c": 7.764, "beta": 100.13}, "sites": [["Ag", "2a", 0, 0, 0], ["Ag", "4i", 0.3302, 0, 0.6794], ["Y", "4i", 0.3328, 0, 0.1698], ["Bi", "2c", 0, 0, 0.5], ["S", "4i", 0.1672, 0, 0.5866], ["S", "4i", 0.1691, 0, 0.0744], ["S", "4i", 0.4981, 0, 0.2437]], "relaxed_in": "r²SCAN", "starting_structure": "a calculated one from the Alexandria database"}, "values": {"refractive_index_at_long_wavelengths": 2.92, "electronic_permittivity": 8.54, "refractive_index_at_589_nm": 3.28, "refractive_index_at_589_nm_by_polarisation": {"at 29° from a": 3.13, "at 39° from c": 3.34, "along b": 3.37}, "birefringence_at_long_wavelengths": 0.157, "birefringence_at_589_nm": 0.241, "abbe_number": null, "onset_of_direct_absorption_at_1_per_μm_eV": 2.63, "onset_above_band_gap_eV": 0.71, "onset_of_direct_absorption_at_10_per_μm_eV": 2.86, "direct_absorption_at_589_nm_per_μm": 0, "efficiency_of_an_ideal_solar_cell_0.5_μm_thick_by_direct_absorption_percent": 8.1}, "ground_state": {"method": "r²SCAN", "program": "dft", "energy_above_hull_meV_per_atom": 29, "magnetic_order": "none"}, "notes_on_the_results": {"notes": ["Every transition is moved up by 0.48 eV, which makes the least direct gap 2.33 eV, as in HSE06. The band gap in HSE06 is 1.92 eV, and without phonons nothing is absorbed between the two.", "The transition across r²SCAN's least direct gap, at a point near k = (0.86, 0, −0.55), is weak: its Kane energy 2|p|²/m is 0.07 eV, as a mean over polarisations. The first transition at that point whose mean Kane energy is 1 eV or more lies 1.05 eV higher.", "Direct absorption that is under 1 per μm, but can still matter in a thick piece, begins at the least direct gap of 2.33 eV.", "Some polarisation reaches 1 per μm at 2.53 eV, and at 2.70 eV all of them do, a spread of 0.17 eV. The first polarisation lies at 32° from c and the last along b, 90° apart.", "Up to 9 eV, the mean ε₂, smoothed, has peaks of 16 at 3.7 eV and 10 at 5.2 eV.", "The mean index rises by 0.4324 from 656 to 486 nm, for an Abbe number of 5.3, which doesn't count, since the crystal absorbs at or near those wavelengths.", "Sunlight (AM1.5G) offers 16.5 mA/cm² above the band gap of 1.92 eV, of which a film 500 nm thick on a mirror, with no reflection at its front, absorbs 5.5 by direct transitions. With only the radiative loss of a perfect absorber with that gap, a film's efficiency would be 8.1%. With so indirect a gap a real film also absorbs with a phonon's help, as silicon does, and could be far more efficient.", "Spin–orbit coupling, which is left out, narrows the least direct gap by 0.40 eV, and may move the onsets by as much. The absorption at 589 nm could then be much stronger. A solar cell's efficiency could be far from this one."]}, "run_times": {"this_property": ["HSE06 single point with band energies (12 atoms, 36 k-points, bands at 7 k-points): 35 s on 16 vCPUs (AMD EPYC).", "r²SCAN single point with independent-particle optics, 2 runs (12 atoms, 80 k-points): 21 s (1 k-point for the optics, 31 empty bands) and 13 min (60 empty bands) on 4 vCPUs (AMD EPYC).", "Together these used 61 vCPU-minutes."]}}